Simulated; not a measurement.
{"formula": "BaWO4", "space_group": "I4_1/a", "property": "point defect", "of": {"defect": "Y on Ba's site"}, "method": {"name": "r²SCAN supercell at one k-point, searched from several starting structures in PBEsol, corrected for its size, and set against HSE06's band edges", "program": "VASP 6.6.1, with our DFT code for the band edges and the permittivity, and pydefect 0.10.1 for the correction", "known_error": "Twenty donors' levels were 0.15 eV from measured ones on average, but the seven deeper than 0.1 eV were 0.4 off and the worst 1.4; formation energies were 0.5 eV off for Schottky and Frenkel pairs, nearly all in halides, and a like calculation of neutral oxygen vacancies was 0.8 eV off."}, "notes": ["Charges from +1 to −3 were calculated, in a supercell of 60 atoms whose images lie 10.9 Å apart. There, at one mean-value k-point, away from Γ, VASP relaxed 18 defect structures with PBEsol, and then, with r²SCAN, the best at each charge that the defect held. A relaxation stops, often at its first step in the second functional, once it is predicted to gain under 4 meV more in the first or 8 meV in the second, and that gain is counted. One that runs out of steps may have up to 50 meV left. The size correction (after Kumagai and Oba) uses a static permittivity of 7.6 to 9.2 by axis.", "The band edges are HSE06's, by our DFT code, 6.3 eV apart. Aligned by the mean electrostatic potential, HSE06's valence-band top lies 0.71 eV below r²SCAN's, and its conduction-band bottom 0.42 eV above r²SCAN's, whose gap is 5.19 eV with the supercell's settings. These values leave out spin–orbit coupling, which narrows the ground state's gap by 0.05 eV. Unless it is said below, a deep level stays put while those edges move, so its depth changes by that edge's shift.", "The remaining notes are on the crystal's structure and ground state.", "In a wide-gap oxide of Ti, V, Nb, Ta, Mo or W, the gap in r²SCAN is typically 0 to 15% below the measured edge of absorption, by our tests."], "caution": "Some of these results are doubtful; see the notes after them.", "structure": {"origin_choice": 2, "cell": {"a": 5.643, "c": 12.684}, "sites": [["Ba", "4a", 0, 0.25, 0.125], ["W", "4b", 0, 0.25, 0.625], ["O", "16f", 0.125, 0.0196, 0.7036]], "relaxed_in": "r²SCAN", "starting_structure": "a calculated one from the Materials Project"}, "values": {"stable_charges": null, "transition_levels": null}, "ground_state": {"method": "r²SCAN", "program": "our DFT code", "energy_above_hull_meV_per_atom": 0, "magnetic_order": "none"}, "notes_on_the_results": {"notes": ["The defect's levels aren't settled, since at a charge of −3 the whole cell rearranged. Started from the same rearrangement, the perfect supercell gains nothing that matters in PBEsol, so the rearrangement is the defect's own, and reaches too far for this cell.", "The study goes on without counting those runs of the defect, so none of the numbers below is settled. As the Fermi level rises through the gap, the defect's charge goes from +1 to 0, then −2. (+1/0) lies 4.86 eV above the valence-band top and 1.46 eV below the conduction-band bottom: its electron traps itself on a single W (one with 4 O neighbours). That comes from the closed shell's own orbital, counted from the band edge, which avoids the self-interaction that spreads such a carrier. This level moves with that edge, so HSE06's shift is no part of its depth. (0/−2) isn't settled: at a charge of −1, a further hole may well be held like the one before it, but this method can't show by how much. A missing state could only deepen the donor level.", "At a charge of +1, it has 8 O at 2.42 to 2.47 Å, where Ba had 8 O at 2.75 to 2.79 Å. At a charge of −2, with one unpaired electron and 81% of the atoms' spin on three W, it has 8 O at 2.29 to 2.57 Å, where Ba had 8 O at 2.75 to 2.79 Å. At a charge of 0 the defect has the trapped electron. 68% of its orbital is on one W, with 15% in all on two O nearby. The W's 4 bonds to O, of 1.78 to 1.82 Å, lengthen by between 0.05 and 0.08 Å.", "Formation energy, not settled: −0.55 eV with the Fermi level in mid-gap (−3.71 eV at the valence-band top and 0.82 eV at the conduction-band bottom), under the conditions of growth that favour the defect most, with chemical potentials, counted from the elements at 0 K, of −5.48 eV for Y and −4.64 eV for Ba, in equilibrium with elemental W, solid BaW₃O₉ from Alexandria and solid Y₂WO₆ from the Materials Project. Where the energy is below zero, the defect would form until it had moved the Fermi level.", "At a charge of 0 the defect can capture a hole from the valence-band top, which frees 4.86 eV. Its luminescence isn't settled, since its levels aren't, so these numbers are only for information. The atoms then move, by 3.3 amu^½ Å in mass-weighted distance, and give 1.25 eV to phonons, so the emission peaks at 3.61 eV. Of that relaxation, 0.31 eV is the correction for the cell's size, mostly for the ions' polarisation beyond it. The motion and its forces are only those within the cell. By the forces that set off that motion, the phonons' mean energy is 70 meV, and so the Huang–Rhys factor is 18. That makes the band 0.70 eV wide at half its height in the cold, and 0.74 eV at 300 K. The two states' parabolas cross 2.6 eV up, which is the classical barrier to capture without light. Any error in HSE06's gap passes into these energies.", "At a charge of −3 at least one starting structure didn't settle, or rearranged the whole cell, and is left out. At a charge of −1 the extra electrons spread widely from each of the search's usual starting structures that settled in PBEsol, whose conduction band lies too low. A DX centre isn't ruled out.", "These further numbers aren't settled. A state at a charge of −1 isn't counted, since this method can't put a further, loosely held electron on the same footing as the trapped first one. A state at a charge of −3 isn't counted, since the whole cell rearranged. If they are counted, then by r²SCAN's own states, at +1, 0, −1, −2 and −3, without the trapped one, the metastable (−1/−2) lies 1.66 eV below the conduction-band bottom, (0/−2) lies 0.46 eV below the conduction-band bottom and the uncounted state at a charge of −3 misses being stable by 1.54 eV. A carrier in a wide orbital is counted from its band edge there, and moves with it from r²SCAN to HSE06. The energy of so spread an electron depends on the cell. At its one k-point, the perfect crystal's lowest empty level lies 0.02 eV above the conduction-band bottom.", "This Y has its usual valence at a charge of +1, so at −2 the last electrons may be trapped on the host's atoms beside it. Places off the site weren't searched at a charge of +1, and so small an ion may lie lower at one. Only the nearest neighbours are listed, so longer bonds may be left out."]}, "run_times": {"this_property": ["Our DFT code, r²SCAN single point (12 atoms, 4×4×4 k-mesh): 6 s on 4 vCPUs (AMD EPYC).", "Our DFT code, HSE06 single point with band energies (12 atoms, 32 k-points, bands at 3 k-points): 44 s on 16 vCPUs (AMD EPYC).", "Our DFT code, r²SCAN single point with band energies (12 atoms, 5×5×5 k-mesh, bands at 4 k-points): 7 s on 4 vCPUs (AMD EPYC).", "Our DFT code, r²SCAN DFPT Γ-point phonons, permittivity and Born charges with their ground state (12 atoms, 4×4×4 k-mesh, further k-points of its own for the field's response): 21 s on 16 vCPUs (AMD EPYC).", "pydefect, finite-size charge corrections, 28 runs: 2 to 4 s each on 4 vCPUs (AMD EPYC), summing to 75 s.", "Its runs, timed or not, include those on the perfect crystal, and any on an element, but not those behind its hull of competing phases."]}}